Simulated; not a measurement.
{"formula": "MoOF2", "space_group": "I4/mcm", "property": "a calculation that gave no result", "of": {"calculation": "the phonons' Boltzmann equation", "settings": {"functional": "r2SCAN+U", "temperature": 300, "grain": 100}}, "method": {"name": "the phonons' Boltzmann equation, for the crystal as relaxed in r²SCAN+U (U = 2.7 eV on Mo)", "program": "dft"}, "notes": ["The remaining notes are on the crystal's structure and ground state.", "r²SCAN+U can choose the wrong magnetic order, or give one to a crystal that really has none."], "caution": "Some of these results are doubtful; see the notes after them.", "structure": {"cell": {"a": 5.589, "c": 7.568}, "sites": [["Mo", "4c", 0, 0, 0], ["O", "4a", 0, 0, 0.25], ["F", "8h", 0.1796, 0.6796, 0]], "relaxed_in": "r²SCAN+U (U = 2.7 eV on Mo)", "starting_structure": "a calculated one, made by putting other elements into a structure from the Materials Project or the Crystallography Open Database and relaxing it with the learned potential PET-OMat"}, "ground_state": {"method": "r²SCAN+U", "program": "dft", "energy_above_hull_meV_per_atom": 35, "magnetic_order": "ferromagnetic", "kind_of_order_is_decided_in_this_method": false}, "notes_on_the_results": {"notes": ["The conductivity isn't settled, since the fitted force constants miss the harmonic forces by 5.9%, where the limit is 5%. That is a failure of the fit, which in a magnet or a metal can come of the electrons changing their state as the atoms move.", "The remaining notes are on the crystal's structure and ground state.", "The magnetic order is undecided, since the states that were compared may fill their orbitals differently.", "The crystal comes out as a metal with its U, which suits insulators: a U favours moments, and an order of charges or orbitals that would open a gap can be missed."]}, "run_times": {"this_calculation": ["Drawing of randomly displaced supercells: 1 s on 4 vCPUs (AMD EPYC).", "r²SCAN+U single point, 94 runs (spin-polarised): from 34 s (24 atoms, 60 k-points) to 3.1 min (40 atoms, 105 k-points) on 16 vCPUs, summing to 3.0 h.", "phono3py, harmonic phonons, after a fit of force constants to given forces (8 atoms, 1,134 q-points): 12 s on 16 vCPUs (Intel Xeon).", "Together these used 48 vCPU-hours."]}}